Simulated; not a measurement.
{"title": "On α-AlF₃(01-12) with one added AlF₃ unit, one Al atom takes 1 OiPr in exchange for the surface's halide", "sort": "ligand exchange", "process": "A model of a step in thermal atomic layer etching. Materials and reagents are varied systematically, so this pair needn't be a known or workable etch.", "surface": "α-AlF₃(01-12) with one added AlF₃ unit. The reacting atom is the added Al. It starts with 5 F as neighbours, of which 1 F is terminal.", "notation": "Each energy is that of its equation's right side less the left, so it's negative where energy is released. What isn't in square brackets is a gas. OiPr is isopropoxide.", "series": [{"series": "On fluorides and fluorinated surfaces, a metal atom takes 1 OiPr in exchange for the surface's halide", "what_changes": "the surface", "here": "α-AlF₃(01-12) with one added AlF₃ unit"}, {"series": "On surfaces of AlF₃, a metal atom takes 1 OiPr in exchange for the surface's halide", "what_changes": "the face or the site", "here": "α-AlF₃(01-12) with one added AlF₃ unit"}, {"series": "On α-AlF₃(01-12) with one added AlF₃ unit, one Al atom takes 1 of an anionic ligand in exchange for the surface's halide", "what_changes": "the ligand", "here": "OiPr"}, {"series": "On α-AlF₃(01-12) with one added AlF₃ unit, one Al atom takes one OiPr after another", "what_changes": "their number", "here": 1}], "method": {"slab": "The slab was cut from the crystal, at r²SCAN+rVV10's lattice, as a stoichiometric and nonpolar one whose ending the learned potential PET-MAD chose. Both its sides were relaxed in r²SCAN+rVV10 before its lowest atoms were held. One formula unit was then put on top, in the lowest place that the potential found, as a model of a rough surface. For this record DFT relaxed all but the 56 held atoms of the slab's 196 (Al₄₉F₁₄₇), in a periodic cell of 13.87 by 13.87 Å at 88° (1.92 nm²) that is 32.5 Å high.", "dft": "Plane-wave PAW DFT in our DFT code, with a cutoff of 570 eV (around which the plane waves fade out), the Γ point alone, Gaussian smearing of 0.02 eV and a dipole correction. Each gas is one molecule in a box, at the same cutoff. Structures were converged on r²SCAN+rVV10's own forces, to 0.03 eV/Å unless a doubt says otherwise, by our optimiser, in which a learned potential only chooses the next point. Each energy is then a single point with a search for lower electronic states, magnetic ones included. The values in HSE06-D3(BJ), rev-vdW-DF2, RPBE and ωB97M-V are such single points on r²SCAN+rVV10's structures, and not those methods' own minima or saddles. RPBE has no dispersion term, so can put a state that dispersion binds, as it does a large adsorbed molecule, far too high.", "search": "Each changed surface was searched with the potential PET-MAD-S 1.6, learned from r²SCAN without spin, with D3(BJ) added, in 144 to 480 relaxations from random starts, short hot dynamics, ligands placed anew and hops of anions. Only forms in which every ligand is whole and bonded to the reacting atom, and no other metal atom has moved by over 1.6 Å, were counted. Those counts include a deeper search, from new starts and with more moves of anions, for the surface without its Al atom and 3 F. The vacancy was also searched without the limit on moves, which gained 0.1 eV at most. Molecules' shapes and spins were searched with the learned potential OrbMol-v2. DFT relaxed the lowest one or few of each, and its own lowest is given. A lower form may exist.", "crystal": "The bulk crystal is AlF₃ in the space group R-3c, relaxed in r²SCAN+rVV10, with a 5×5×5 mesh of k-points."}, "known_errors": ["This sort missed our check against the temperatures at which chlorosilanes and TiCl₄ begin to etch fluoride powders, which tests only an order. Over 17 cases, the energy of an atom's whole removal from one flat face in r²SCAN+rVV10 put 28 of 38 like pairs (74%) in the measured order, where the mark was 75% and chance gives 50%. Those cases rest on seven slabs, and no other ligand or sort of surface was tested.", "A search with twice the effort and another seed led DFT to a form of one of the changed surfaces over 0.1 eV lower in 11 of 46 repeated cases (by up to 1.33 eV). Those repeats were made without any deeper search. On halides, slabs with 1.5 to 2.1 times the atoms changed 12 cases' energies by 0.076 eV on average (2.1% of their mean size), and by at most 0.22. VASP, on the same structures and where it found the same total moments, changed 26 cases' energies by 0.035 eV on average (1.3% of their mean size), and by at most 0.18. A finer k-mesh changed 24 cases' energies by 0.007 eV on average (0.2% of their mean size), and by at most 0.08.", "With two or more ligands on the atom, one search alone can miss a far lower form. ", "Molecules and crystals passed our check of the changes between like cases, against measured or tabulated enthalpies, which include the vibrations that these energies lack. r²SCAN+rVV10's mean errors, with their shares of the enthalpies' mean size, were 0.17 eV (5%) for 19 sublimations of halides, 0.10 eV (9%) for 13 gaseous dimers and adducts, 0.31 eV (33%) for 9 gas reactions that each exchange two to four F for Cl (half of it from InF₃ alone) and 0.33 eV (35%) for 4 reactions that form gaseous acetylacetonates. In the first two groups its values mostly lie above the enthalpies. On r²SCAN+rVV10's structures the four shares were 4, 8, 50 and 52% in HSE06-D3(BJ); 11, 10, 39 and 46% in rev-vdW-DF2; 43, 42, 41 and 53% in RPBE; 4, 5, 35 and 24% in ωB97M-V.", "Energies are electronic ones, extrapolated to no smearing, with no zero-point, thermal or entropy terms and no spin–orbit coupling. They hold for this slab and coverage, and the slab's size wasn't varied for this case.", "These are differences between minima. No barrier was calculated, nor any decomposition of the ligands, and each gas is the one written molecule, though some would condense or form larger ones."], "values": [{"quantity": "energy to take up the last ligand from its acid", "definition": "[the starting surface] + iPrOH → [the surface with 1 OiPr on its Al atom and 1 F fewer] + HF", "eV": {"r²SCAN+rVV10": -0.15, "HSE06-D3(BJ)": -0.17, "rev-vdW-DF2": -0.14, "RPBE": 0.48, "ωB97M-V": -0.22}, "agreement": "The 4 methods with dispersion agree on the sign, and span 0.08 eV, or 53% of r²SCAN+rVV10's value. RPBE, without dispersion, has the opposite sign to r²SCAN+rVV10."}, {"quantity": "energy for the atom to leave with its ligands", "definition": "[the surface with 1 OiPr on its Al atom and 1 F fewer] → [the surface without its Al atom and 3 F] + AlF₂(OiPr)", "eV": {"r²SCAN+rVV10": 4.13, "HSE06-D3(BJ)": 3.79, "rev-vdW-DF2": 3.44, "RPBE": 1.87, "ωB97M-V": 3.98}, "agreement": "The 4 methods with dispersion agree on the sign, and span 0.69 eV, or 17% of r²SCAN+rVV10's value. RPBE, without dispersion, has the same sign as r²SCAN+rVV10."}, {"quantity": "energy for the atom to leave as its plain halide", "definition": "[the starting surface] → [the surface without its Al atom and 3 F] + AlF₃", "eV": {"r²SCAN+rVV10": 3.51, "HSE06-D3(BJ)": 3.19, "rev-vdW-DF2": 2.85, "RPBE": 1.82, "ωB97M-V": 3.32}, "agreement": "The 4 methods with dispersion agree on the sign, and span 0.66 eV, or 19% of r²SCAN+rVV10's value. RPBE, without dispersion, has the same sign as r²SCAN+rVV10."}, {"quantity": "energy of the whole removal from this site", "definition": "[the starting surface] + iPrOH → [the surface without its Al atom and 3 F] + AlF₂(OiPr) + HF", "eV": {"r²SCAN+rVV10": 3.98, "HSE06-D3(BJ)": 3.62, "rev-vdW-DF2": 3.3, "RPBE": 2.35, "ωB97M-V": 3.76}, "agreement": "The 4 methods with dispersion agree on the sign, and span 0.68 eV, or 17% of r²SCAN+rVV10's value. RPBE, without dispersion, has the same sign as r²SCAN+rVV10."}, {"quantity": "energy of the whole removal from the bulk crystal", "definition": "[one Al atom's share of the bulk crystal] + iPrOH → AlF₂(OiPr) + HF", "eV": {"r²SCAN+rVV10": 3.9, "HSE06-D3(BJ)": 3.57, "rev-vdW-DF2": 3.28, "RPBE": 2.34, "ωB97M-V": 3.7}, "agreement": "The 4 methods with dispersion agree on the sign, and span 0.62 eV, or 16% of r²SCAN+rVV10's value. RPBE, without dispersion, has the same sign as r²SCAN+rVV10."}], "states": {"about": "All of these are r²SCAN+rVV10's, unless a key names another method. An atom's number is its place in the cell, and a bonded neighbour is any atom within about 1.3 times the sum of the covalent radii. A slab's gap and edges are those of the whole thin slab at its k-points, surface states and underside included, so they aren't the material's own. Where a molecule has no bound empty level, its LUMO is a state of its box. The dipole is the whole cell's, and is positive where its positive end is on top. Numbers differ from state to state. Positions are those of the reacting atom, its ligands and their bonded neighbours, or of the atoms around a vacancy, with the vacuum along +z.", "each": [{"state": "the starting surface", "formula": "Al₄₉F₁₄₇", "bonded_neighbours_Å": {"Al193": "F195 1.63, F181 1.83, F196 1.84, F194 1.84, F183 1.85"}, "bonds_that_tie_it_to_the_surface_Å": {"Al193": [1.83, 1.84, 1.84, 1.85]}, "bader_charges_e": {"Al193": 2.64}, "gap_eV": {"r²SCAN+rVV10": 6.67, "HSE06-D3(BJ)": 8.11}, "band_edges_from_the_vacuum_eV": {"r²SCAN+rVV10": {"highest_filled": -9.94, "lowest_empty": -3.27}, "HSE06-D3(BJ)": {"highest_filled": -11.13, "lowest_empty": -3.02}}, "dipole_e_Å": 0.18, "positions_Å": "F181 3.50 0.83 16.38; F183 1.04 3.36 16.57; Al193 2.30 2.06 16.99; F194 1.07 0.82 16.41; F195 2.34 2.02 18.61; F196 3.59 3.25 16.41"}, {"state": "the surface with 1 OiPr on its Al atom and 1 F fewer", "formula": "Al₄₉C₃H₇OF₁₄₆", "other_starts_relaxed_by_dft_lie_higher_by_eV": [0.06, 0.22, 0.22], "bonded_neighbours_Å": {"Al193": "F195 1.64, F181 1.85, F194 1.87, F183 1.88, O196 1.86"}, "bonds_that_tie_it_to_the_surface_Å": {"Al193": [1.85, 1.87, 1.88]}, "ligands'_bonds_to_metal_atoms_Å": ["OiPr: O196–Al34 1.84, O196–Al193 1.86"], "rise_from_its_starting_place_Å": -0.01, "bader_charges_e": {"Al193": 2.63, "O196": -1.44, "sum over the ligands": -0.81}, "gap_eV": {"r²SCAN+rVV10": 5.58, "HSE06-D3(BJ)": 6.7}, "band_edges_from_the_vacuum_eV": {"r²SCAN+rVV10": {"highest_filled": -8.46, "lowest_empty": -2.88}, "HSE06-D3(BJ)": {"highest_filled": -9.34, "lowest_empty": -2.63}}, "dipole_e_Å": 0.59, "positions_Å": "Al34 3.97 3.77 14.76; F181 3.48 0.82 16.38; F183 0.96 3.38 16.59; Al193 2.30 2.11 16.97; F194 1.06 0.85 16.37; F195 2.19 1.93 18.60; O196 3.63 3.33 16.52; C197 4.40 4.02 17.60; C198 5.17 3.00 18.40; C199 3.45 4.88 18.41; H200 5.10 4.67 17.07; H201 5.80 2.40 17.75; H202 4.50 2.36 18.97; H203 5.83 3.53 19.09; H204 2.73 4.26 18.96; H205 2.93 5.59 17.78; H206 4.03 5.44 19.15"}, {"state": "iPrOH", "formula": "C₃H₈O", "bonded_neighbours_Å": {"H1": "O2 0.96"}, "bader_charges_e": {"H1": 0.55, "O2": -1.11}}, {"state": "HF", "formula": "HF", "bonded_neighbours_Å": {"H1": "F2 0.92"}, "bader_charges_e": {"H1": 0.72, "F2": -0.72}}, {"state": "the surface without its Al atom and 3 F", "formula": "Al₄₈F₁₄₄", "bonded_neighbours_Å": {"F180": "Al35 1.66", "F192": "Al45 1.66", "Al45": "F192 1.66, F173 1.84, F169 1.84, F182 1.85, F174 1.86, F168 1.90", "Al34": "F150 1.73, F173 1.76, F149 1.76, F148 1.76, F152 1.76", "Al47": "F146 1.73, F65 1.75, F169 1.76, F145 1.76, F175 1.76", "F182": "Al16 1.76, Al45 1.85", "Al16": "F101 1.73, F102 1.75, F100 1.76, F182 1.76, F103 1.76"}, "gap_eV": {"r²SCAN+rVV10": 6.76, "HSE06-D3(BJ)": 8.2}, "dipole_e_Å": 0.0, "positions_Å": "Al16 -2.95 3.88 14.53; Al34 3.98 3.88 14.53; Al45 0.55 3.86 14.92; Al47 0.38 0.41 14.53; F180 3.59 0.81 16.50; F182 -1.21 4.09 14.41; F192 0.24 4.27 16.49"}, {"state": "AlF₂(OiPr)", "formula": "AlC₃H₇OF₂", "bonded_neighbours_Å": {"Al1": "F3 1.63, F2 1.64, O4 1.66"}, "bader_charges_e": {"Al1": 2.58, "F2": -0.88, "F3": -0.87, "O4": -1.44}, "homo_lumo_gap_eV": {"r²SCAN+rVV10": 5.92, "HSE06-D3(BJ)": 6.7}, "positions_Å": "Al1 8.19 10.87 7.70; F2 8.16 11.87 9.01; F3 7.99 11.55 6.23; O4 8.43 9.23 7.82; C5 8.54 8.27 8.87; C6 7.52 8.54 9.96; C7 8.39 6.89 8.26; H8 9.55 8.36 9.29; H9 7.62 7.81 10.77; H10 6.51 8.46 9.55; H11 7.65 9.54 10.38; H12 7.39 6.78 7.83; H13 8.52 6.12 9.02; H14 9.12 6.74 7.47"}, {"state": "AlF₃", "formula": "AlF₃", "bonded_neighbours_Å": {"Al1": "F4 1.63, F3 1.63, F2 1.63"}, "bader_charges_e": {"Al1": 2.6, "F4": -0.87}}]}, "run_times": ["r²SCAN+rVV10 relaxation in our DFT code, with the learned potential PET-MAD choosing the steps, 7 runs (192 to 206 atoms): 85 to 238 s each on 16 vCPUs (AMD EPYC, Intel Xeon).", "r²SCAN+rVV10 single point in our DFT code, with a search for lower electronic states, 7 runs (192 to 206 atoms): 101 to 315 s each on 16 vCPUs (AMD EPYC, Intel Xeon).", "search for low forms with the learned potential PET-MAD and D3(BJ), 5 runs (192 to 206 atoms): 2,385 to 7,269 s each on 16 vCPUs (AMD EPYC, Intel Xeon).", "search for low forms with the learned potential PET-MAD and D3(BJ) (196 atoms): 4,768 s on 32 vCPUs (AMD EPYC).", "rev-vdW-DF2 single point in our DFT code, with a search for lower electronic states, 4 runs (192 to 206 atoms): 75 to 203 s each on 16 vCPUs (AMD EPYC, Intel Xeon).", "RPBE single point in our DFT code, with a search for lower electronic states, 4 runs (192 to 206 atoms): 63 to 238 s each on 16 vCPUs (AMD EPYC, Intel Xeon).", "HSE06-D3(BJ) single point in our DFT code, with a search for lower electronic states (196 atoms): 17 s on one H200.", "ωB97M-V single point in our DFT code, with a search for lower electronic states (196 atoms): 52 s on one H200.", "HSE06-D3(BJ) single point in our DFT code, with a search for lower electronic states, 3 runs (192 to 206 atoms): 418 to 591 s each on 16 vCPUs (AMD EPYC).", "a run of our DFT code that needed more memory (206 atoms): 782 s on 16 vCPUs (AMD EPYC).", "ωB97M-V single point in our DFT code, with a search for lower electronic states (206 atoms): 1,135 s on 32 vCPUs (AMD EPYC).", "search for a molecule's low forms with the learned potential OrbMol-v2, 4 runs (2 to 14 atoms): 16 to 26 s each on 8 vCPUs (AMD EPYC).", "r²SCAN+rVV10 relaxation of a molecule in our DFT code, with the learned potential OrbMol-v2 choosing the steps, 4 runs (2 to 14 atoms): 12 to 50 s each on 16 vCPUs (AMD EPYC, Intel Xeon).", "r²SCAN+rVV10 single point of a molecule in our DFT code, with a search for lower electronic states, 4 runs (2 to 14 atoms): 29 to 79 s each on 8 vCPUs (AMD EPYC).", "rev-vdW-DF2 single point of a molecule in our DFT code, with a search for lower electronic states, 4 runs (2 to 14 atoms): 18 to 57 s each on 8 vCPUs (AMD EPYC).", "RPBE single point of a molecule in our DFT code, with a search for lower electronic states, 4 runs (2 to 14 atoms): 9 to 33 s each on 8 vCPUs (AMD EPYC).", "HSE06-D3(BJ) single point of a molecule in our DFT code, with a search for lower electronic states, 3 runs (2 to 12 atoms): 19 to 32 s each on 8 vCPUs (AMD EPYC).", "a run of our DFT code that needed more memory (12 atoms): 41 s on 8 vCPUs (AMD EPYC).", "ωB97M-V single point of a molecule in our DFT code, with a search for lower electronic states (12 atoms): 16 s on one H200.", "ωB97M-V single point of a molecule in our DFT code, with a search for lower electronic states, 2 runs (2 to 4 atoms): 63 to 66 s each on 8 vCPUs (AMD EPYC).", "ωB97M-V single point in our DFT code, with a search for lower electronic states, 2 runs (192 atoms): 1,727 to 2,219 s each on 16 vCPUs (AMD EPYC).", "HSE06-D3(BJ) single point of a molecule in our DFT code, with a search for lower electronic states (14 atoms): 53 s on 16 vCPUs (AMD EPYC).", "ωB97M-V single point of a molecule in our DFT code, with a search for lower electronic states (14 atoms): 109 s on 16 vCPUs (AMD EPYC).", "r²SCAN+rVV10 single point of the bulk crystal in our DFT code, with a search for lower electronic states (8 atoms): 4 s on 16 vCPUs (AMD EPYC).", "rev-vdW-DF2 single point of the bulk crystal in our DFT code, with a search for lower electronic states (8 atoms): 4 s on 16 vCPUs (AMD EPYC).", "RPBE single point of the bulk crystal in our DFT code, with a search for lower electronic states (8 atoms): 3 s on 16 vCPUs (AMD EPYC).", "HSE06-D3(BJ) single point of the bulk crystal in our DFT code, with a search for lower electronic states (8 atoms): 42 s on 16 vCPUs (AMD EPYC).", "ωB97M-V single point of the bulk crystal in our DFT code, with a search for lower electronic states (8 atoms): 23 s on one H200."]}